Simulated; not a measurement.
{"series": "The slip by 1/3[-1 2 -1 0] on (1 0 -1 1) in hcp crystals", "what_changes": "the crystal", "about": "These values are gathered from the members' own records, and the series may have further members that aren't given here. A pair of members is compared in the methods that have both. The methods disagree on it if two put it in opposite orders, each by more than any stated margin, and it's otherwise too close to tell if one is within that margin. Signs are counted likewise. A percentage is null where the mean size is within the margin. Agreement between methods doesn't show that they're right.", "quantities": [{"quantity": "the highest energy on the straight path, in mJ/m²", "methods_and_checks": [{"for": ["Be", "Mg", "Sc", "Ti", "Zn", "Y", "Zr", "Ru", "Cd", "Hf", "Re", "Os"], "about": "r²SCAN relaxed a member in the DFT code, with plane waves and PAW, and any other functional is a single point on that structure, scaled to its own volume but for HSE06 and TASK. The energy of slip hasn't been checked against measurements."}, {"for": ["Co"], "about": "The energy of slip hasn't been checked against measurements."}], "members": [{"member": "Be", "r2SCAN": 1776.0, "PBEsol": 1704.0, "RPBE": 1570.0, "LDA": 1821.0}, {"member": "Mg", "r2SCAN": 381.0, "PBEsol": 323.0, "RPBE": 297.0, "LDA": 328.0}, {"member": "Sc", "r2SCAN": 544.0, "PBEsol": 540.0, "RPBE": 506.0, "LDA": 537.0}, {"member": "Ti", "note": "r²SCAN gave atoms moments of up to 0.61 μB, though the host isn't a magnet. It tends to overstate metals' magnetism.", "r2SCAN": 872.0, "PBEsol": 800.0, "RPBE": 772.0, "LDA": 771.0}, {"member": "Co"}, {"member": "Zn", "r2SCAN": 594.0, "PBEsol": 562.0, "RPBE": 383.0, "LDA": 596.0}, {"member": "Y", "r2SCAN": 446.0, "PBEsol": 438.0, "RPBE": 420.0, "LDA": 433.0}, {"member": "Zr", "r2SCAN": 693.0, "PBEsol": 638.0, "RPBE": 632.0, "LDA": 613.0}, {"member": "Ru", "r2SCAN": 1709.0, "PBEsol": 1805.0, "RPBE": 1558.0, "LDA": 1847.0}, {"member": "Cd", "r2SCAN": 314.0, "PBEsol": 332.0, "RPBE": 162.0, "LDA": 359.0}, {"member": "Hf", "note": "r²SCAN gave atoms moments of up to 0.17 μB, though the host isn't a magnet. It tends to overstate metals' magnetism.", "r2SCAN": 922.0, "PBEsol": 834.0, "RPBE": 811.0, "LDA": 806.0}, {"member": "Re", "r2SCAN": 1760.0, "PBEsol": 1816.0, "RPBE": 1643.0, "LDA": 1825.0}, {"member": "Os", "r2SCAN": 2219.0, "PBEsol": 2271.0, "RPBE": 2026.0, "LDA": 2290.0}]}, {"quantity": "the highest energy on the path that relaxes sideways, in mJ/m²", "methods_and_checks": [{"for": ["Be", "Mg", "Sc", "Zn", "Zr", "Ru", "Cd", "Hf", "Re", "Os"], "about": "r²SCAN relaxed a member in the DFT code, with plane waves and PAW, and any other functional is a single point on that structure, scaled to its own volume but for HSE06 and TASK. The energy of slip hasn't been checked against measurements."}, {"for": ["Co"], "about": "The energy of slip hasn't been checked against measurements."}], "members": [{"member": "Be", "r2SCAN": 1693.0, "PBEsol": 1625.0, "RPBE": 1494.0, "LDA": 1740.0}, {"member": "Mg", "r2SCAN": 344.0, "PBEsol": 291.0, "RPBE": 267.0, "LDA": 295.0}, {"member": "Sc", "r2SCAN": 529.0, "PBEsol": 530.0, "RPBE": 494.0, "LDA": 530.0}, {"member": "Co"}, {"member": "Zn", "r2SCAN": 511.0, "PBEsol": 479.0, "RPBE": 338.0, "LDA": 508.0}, {"member": "Zr", "r2SCAN": 670.0, "PBEsol": 601.0, "RPBE": 606.0, "LDA": 570.0}, {"member": "Ru", "r2SCAN": 1529.0, "PBEsol": 1631.0, "RPBE": 1401.0, "LDA": 1672.0}, {"member": "Cd", "r2SCAN": 276.0, "PBEsol": 312.0, "RPBE": 152.0, "LDA": 332.0}, {"member": "Hf", "note": "r²SCAN gave atoms moments of up to 0.17 μB, though the host isn't a magnet. It tends to overstate metals' magnetism.", "r2SCAN": 900.0, "PBEsol": 809.0, "RPBE": 786.0, "LDA": 781.0}, {"member": "Re", "r2SCAN": 1205.0, "PBEsol": 1277.0, "RPBE": 1150.0, "LDA": 1274.0}, {"member": "Os", "r2SCAN": 1944.0, "PBEsol": 2024.0, "RPBE": 1790.0, "LDA": 2047.0}]}]}